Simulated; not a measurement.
{"formula": "KNiPO4", "space_group": "Pna2_1", "property": "infrared spectrum", "method": {"name": "r²SCAN+U (U = 2.4 eV on Ni), from the harmonic vibrations at Γ and the Born charges, with those charges from Berry phases, and with the electronic permittivity in HSE06", "program": "dft", "known_error": "In our tests of r²SCAN on 200 measured infrared and Raman lines of 41 crystals, half of the frequencies were within 1.6% and nine in ten within 7%, soft ones worst, but no intensity was compared with a measurement; none of those tests was on a magnet."}, "notes": ["In our tests HSE06's electronic permittivity was 5% below the measured one in MnO, and 7 to 25% below PBEsol+U's in four oxides.", "By symmetry, the optical modes are 21A2, seen in Raman spectra alone; and 20A1 + 20B1 + 20B2, seen in both Raman and infrared spectra.", "Only a few kinds of bond are examined in naming a mode's motion, so it may also stretch others.", "The lines are at their harmonic, transverse frequencies. Stability away from Γ wasn't calculated. Intensities are areas, averaged over directions and for a mole of the formula as it's written. A relative one has the largest as 100, and is null where symmetry forbids the line. Brackets give the direction of the field that is absorbed. Only the main shares of the kinetic energy are given.", "The remaining notes are on the crystal's structure and ground state.", "A real form can lie above another if it is made at high pressure or temperature. DFT can also misrank two forms, as r²SCAN puts rutile above anatase, and hcp Co above bcc.", "In our tests on oxides of divalent Mn or Ni, the gap in r²SCAN with a U was mostly too narrow, by up to 1.8 eV.", "r²SCAN+U can choose the wrong magnetic order, or give one to a crystal that really has none."], "caution": "Some of these results are doubtful; see the notes after them.", "structure": {"cell": {"a": 8.653, "b": 9.251, "c": 4.906}, "sites": [["K", "4a", -0.0006, 0.1849, 0], ["Ni", "4a", 0.154, 0.5427, 0.023], ["P", "4a", 0.2095, 0.374, 0.4569], ["O", "4a", 0.0478, 0.4161, 0.3342], ["O", "4a", 0.1827, 0.9826, 0.8121], ["O", "4a", 0.2121, 0.3858, 0.7679], ["O", "4a", 0.2459, 0.2181, 0.3731]], "relaxed_in": "r²SCAN+U (U = 2.4 eV on Ni)", "starting_structure": "a measured one from the Crystallography Open Database"}, "values": {"infrared_active_lines": 60, "strongest_line_cm-1": 1053, "its_intensity_km_per_mol": 882, "total_intensity_km_per_mol": 3681, "highest_polar_longitudinal_frequency_cm-1": 1143, "lines": [{"frequency_cm-1": 52, "symmetry": "A1 (∥ c)", "relative_intensity": 0, "raman_active": true, "kinetic_energy": "O 50%, P 21%, K 16%", "motion": "shifts PO₄ groups"}, {"frequency_cm-1": 77, "symmetry": "B2 (∥ b)", "relative_intensity": 0, "raman_active": true, "kinetic_energy": "O 58%, Ni 24%, K 17%", "motion": "turns PO₄ groups"}, {"frequency_cm-1": 82, "symmetry": "B1 (∥ a)", "relative_intensity": 0, "raman_active": true, "kinetic_energy": "K 76%, O 18%"}, {"frequency_cm-1": 87, "symmetry": "A2", "relative_intensity": null, "raman_active": true, "kinetic_energy": "O 33%, Ni 32%, K 19%"}, {"frequency_cm-1": 97, "symmetry": "B2 (∥ b)", "relative_intensity": 0, "raman_active": true, "kinetic_energy": "O 42%, Ni 32%, P 16%"}, {"frequency_cm-1": 105, "symmetry": "A2", "relative_intensity": null, "raman_active": true, "kinetic_energy": "K 84%, O 15%"}, {"frequency_cm-1": 109, "symmetry": "A1 (∥ c)", "relative_intensity": 0, "raman_active": true, "kinetic_energy": "K 83%"}, {"frequency_cm-1": 112, "symmetry": "B2 (∥ b)", "relative_intensity": 0, "raman_active": true, "kinetic_energy": "K 63%, O 16%, Ni 15%"}, {"frequency_cm-1": 114, "symmetry": "A1 (∥ c)", "relative_intensity": 1, "raman_active": true, "kinetic_energy": "K 62%, O 25%"}, {"frequency_cm-1": 114, "symmetry": "A2", "relative_intensity": null, "raman_active": true, "kinetic_energy": "K 45%, O 43%"}, {"frequency_cm-1": 121, "symmetry": "B2 (∥ b)", "relative_intensity": 0, "raman_active": true, "kinetic_energy": "K 45%, O 38%"}, {"frequency_cm-1": 129, "symmetry": "B1 (∥ a)", "relative_intensity": 0, "raman_active": true, "kinetic_energy": "K 59%, O 19%, Ni 16%"}, {"frequency_cm-1": 138, "symmetry": "A1 (∥ c)", "relative_intensity": 0, "raman_active": true, "kinetic_energy": "Ni 40%, K 34%, O 24%"}, {"frequency_cm-1": 141, "symmetry": "B1 (∥ a)", "relative_intensity": 0, "raman_active": true, "kinetic_energy": "Ni 38%, K 34%, O 21%"}, {"frequency_cm-1": 148, "symmetry": "A2", "relative_intensity": null, "raman_active": true, "kinetic_energy": "K 41%, O 30%, Ni 23%"}, {"frequency_cm-1": 150, "symmetry": "B1 (∥ a)", "relative_intensity": 3, "raman_active": true, "kinetic_energy": "K 65%, Ni 19%"}, {"frequency_cm-1": 156, "symmetry": "A1 (∥ c)", "relative_intensity": 0, "raman_active": true, "kinetic_energy": "Ni 43%, O 28%, K 16%"}, {"frequency_cm-1": 161, "symmetry": "A2", "relative_intensity": null, "raman_active": true, "kinetic_energy": "K 48%, O 48%"}, {"frequency_cm-1": 164, "symmetry": "B2 (∥ b)", "relative_intensity": 3, "raman_active": true, "kinetic_energy": "K 59%, O 19%, Ni 15%"}, {"frequency_cm-1": 174, "symmetry": "B1 (∥ a)", "relative_intensity": 4, "raman_active": true, "kinetic_energy": "O 71%"}, {"frequency_cm-1": 176, "symmetry": "A2", "relative_intensity": null, "raman_active": true, "kinetic_energy": "O 47%, Ni 42%"}, {"frequency_cm-1": 182, "symmetry": "B2 (∥ b)", "relative_intensity": 0, "raman_active": true, "kinetic_energy": "K 71%, O 21%"}, {"frequency_cm-1": 183, "symmetry": "B1 (∥ a)", "relative_intensity": 0, "raman_active": true, "kinetic_energy": "O 41%, Ni 31%, K 24%"}, {"frequency_cm-1": 184, "symmetry": "A2", "relative_intensity": null, "raman_active": true, "kinetic_energy": "K 49%, O 26%, Ni 19%"}, {"frequency_cm-1": 191, "symmetry": "A1 (∥ c)", "relative_intensity": 0, "raman_active": true, "kinetic_energy": "K 50%, O 38%"}, {"frequency_cm-1": 198, "symmetry": "A2", "relative_intensity": null, "raman_active": true, "kinetic_energy": "Ni 50%, O 34%"}, {"frequency_cm-1": 208, "symmetry": "B2 (∥ b)", "relative_intensity": 0, "raman_active": true, "kinetic_energy": "O 63%, Ni 26%", "motion": "turns PO₄ groups"}, {"frequency_cm-1": 208, "symmetry": "A1 (∥ c)", "relative_intensity": 1, "raman_active": true, "kinetic_energy": "O 64%, Ni 22%", "motion": "turns PO₄ groups"}, {"frequency_cm-1": 211, "symmetry": "B1 (∥ a)", "relative_intensity": 4, "raman_active": true, "kinetic_energy": "O 59%, Ni 22%"}, {"frequency_cm-1": 238, "symmetry": "A1 (∥ c)", "relative_intensity": 2, "raman_active": true, "kinetic_energy": "O 86%", "motion": "turns PO₄ groups"}, {"frequency_cm-1": 240, "symmetry": "A2", "relative_intensity": null, "raman_active": true, "kinetic_energy": "O 63%, Ni 22%"}, {"frequency_cm-1": 241, "symmetry": "B1 (∥ a)", "relative_intensity": 0, "raman_active": true, "kinetic_energy": "O 66%, Ni 16%"}, {"frequency_cm-1": 243, "symmetry": "B2 (∥ b)", "relative_intensity": 0, "raman_active": true, "kinetic_energy": "O 49%, Ni 36%"}, {"frequency_cm-1": 250, "symmetry": "B1 (∥ a)", "relative_intensity": 0, "raman_active": true, "kinetic_energy": "O 59%, Ni 29%"}, {"frequency_cm-1": 261, "symmetry": "A2", "relative_intensity": null, "raman_active": true, "kinetic_energy": "O 46%, Ni 44%"}, {"frequency_cm-1": 270, "symmetry": "A1 (∥ c)", "relative_intensity": 18, "raman_active": true, "kinetic_energy": "Ni 52%, O 37%"}, {"frequency_cm-1": 272, "symmetry": "B2 (∥ b)", "relative_intensity": 4, "raman_active": true, "kinetic_energy": "O 59%, Ni 30%", "motion": "stretches Ni–O"}, {"frequency_cm-1": 279, "symmetry": "A2", "relative_intensity": null, "raman_active": true, "kinetic_energy": "O 51%, P 33%, Ni 16%", "motion": "shifts PO₄ groups"}, {"frequency_cm-1": 291, "symmetry": "A1 (∥ c)", "relative_intensity": 0, "raman_active": true, "kinetic_energy": "O 60%, Ni 34%"}, {"frequency_cm-1": 299, "symmetry": "B2 (∥ b)", "relative_intensity": 4, "raman_active": true, "kinetic_energy": "O 62%, Ni 31%"}, {"frequency_cm-1": 309, "symmetry": "A1 (∥ c)", "relative_intensity": 4, "raman_active": true, "kinetic_energy": "O 54%, Ni 36%", "motion": "stretches Ni–O"}, {"frequency_cm-1": 314, "symmetry": "B1 (∥ a)", "relative_intensity": 1, "raman_active": true, "kinetic_energy": "Ni 49%, O 38%"}, {"frequency_cm-1": 319, "symmetry": "B1 (∥ a)", "relative_intensity": 7, "raman_active": true, "kinetic_energy": "O 72%, Ni 21%", "motion": "stretches Ni–O"}, {"frequency_cm-1": 325, "symmetry": "A2", "relative_intensity": null, "raman_active": true, "kinetic_energy": "O 66%, Ni 31%"}, {"frequency_cm-1": 330, "symmetry": "B2 (∥ b)", "relative_intensity": 16, "raman_active": true, "kinetic_energy": "O 55%, Ni 39%", "motion": "stretches Ni–O"}, {"frequency_cm-1": 395, "symmetry": "A2", "relative_intensity": null, "raman_active": true, "kinetic_energy": "O 97%", "motion": "bends PO₄ groups"}, {"frequency_cm-1": 398, "symmetry": "A1 (∥ c)", "relative_intensity": 0, "raman_active": true, "kinetic_energy": "O 96%", "motion": "bends PO₄ groups"}, {"frequency_cm-1": 402, "symmetry": "B1 (∥ a)", "relative_intensity": 2, "raman_active": true, "kinetic_energy": "O 90%", "motion": "bends PO₄ groups"}, {"frequency_cm-1": 410, "symmetry": "B2 (∥ b)", "relative_intensity": 0, "raman_active": true, "kinetic_energy": "O 92%", "motion": "bends PO₄ groups"}, {"frequency_cm-1": 479, "symmetry": "A2", "relative_intensity": null, "raman_active": true, "kinetic_energy": "O 95%", "motion": "bends PO₄ groups"}, {"frequency_cm-1": 483, "symmetry": "B1 (∥ a)", "relative_intensity": 0, "raman_active": true, "kinetic_energy": "O 96%", "motion": "bends PO₄ groups"}, {"frequency_cm-1": 483, "symmetry": "A1 (∥ c)", "relative_intensity": 4, "raman_active": true, "kinetic_energy": "O 97%", "motion": "bends PO₄ groups"}, {"frequency_cm-1": 500, "symmetry": "B2 (∥ b)", "relative_intensity": 1, "raman_active": true, "kinetic_energy": "O 95%", "motion": "bends PO₄ groups"}, {"frequency_cm-1": 527, "symmetry": "A1 (∥ c)", "relative_intensity": 0, "raman_active": true, "kinetic_energy": "O 75%, P 23%", "motion": "bends PO₄ groups"}, {"frequency_cm-1": 528, "symmetry": "B1 (∥ a)", "relative_intensity": 11, "raman_active": true, "kinetic_energy": "O 77%, P 23%", "motion": "bends PO₄ groups"}, {"frequency_cm-1": 540, "symmetry": "A2", "relative_intensity": null, "raman_active": true, "kinetic_energy": "O 80%, P 19%", "motion": "bends PO₄ groups"}, {"frequency_cm-1": 542, "symmetry": "B2 (∥ b)", "relative_intensity": 0, "raman_active": true, "kinetic_energy": "O 80%, P 19%", "motion": "bends PO₄ groups"}, {"frequency_cm-1": 564, "symmetry": "B2 (∥ b)", "relative_intensity": 7, "raman_active": true, "kinetic_energy": "O 71%, P 28%", "motion": "bends PO₄ groups"}, {"frequency_cm-1": 569, "symmetry": "A1 (∥ c)", "relative_intensity": 5, "raman_active": true, "kinetic_energy": "O 73%, P 25%", "motion": "bends PO₄ groups"}, {"frequency_cm-1": 570, "symmetry": "A2", "relative_intensity": null, "raman_active": true, "kinetic_energy": "O 76%, P 22%", "motion": "bends PO₄ groups"}, {"frequency_cm-1": 581, "symmetry": "B1 (∥ a)", "relative_intensity": 0, "raman_active": true, "kinetic_energy": "O 76%, P 21%", "motion": "bends PO₄ groups"}, {"frequency_cm-1": 617, "symmetry": "A1 (∥ c)", "relative_intensity": 19, "raman_active": true, "kinetic_energy": "O 70%, P 28%", "motion": "bends PO₄ groups"}, {"frequency_cm-1": 623, "symmetry": "B2 (∥ b)", "relative_intensity": 5, "raman_active": true, "kinetic_energy": "O 69%, P 29%", "motion": "bends PO₄ groups"}, {"frequency_cm-1": 625, "symmetry": "A2", "relative_intensity": null, "raman_active": true, "kinetic_energy": "O 73%, P 24%", "motion": "bends PO₄ groups"}, {"frequency_cm-1": 633, "symmetry": "B1 (∥ a)", "relative_intensity": 2, "raman_active": true, "kinetic_energy": "O 72%, P 25%", "motion": "bends PO₄ groups"}, {"frequency_cm-1": 931, "symmetry": "B1 (∥ a)", "relative_intensity": 50, "raman_active": true, "kinetic_energy": "O 75%, P 25%", "motion": "stretches P–O"}, {"frequency_cm-1": 941, "symmetry": "A2", "relative_intensity": null, "raman_active": true, "kinetic_energy": "O 92%", "motion": "stretches P–O"}, {"frequency_cm-1": 942, "symmetry": "A1 (∥ c)", "relative_intensity": 0, "raman_active": true, "kinetic_energy": "O 86%", "motion": "stretches P–O"}, {"frequency_cm-1": 943, "symmetry": "B2 (∥ b)", "relative_intensity": 1, "raman_active": true, "kinetic_energy": "O 92%", "motion": "stretches P–O"}, {"frequency_cm-1": 969, "symmetry": "B1 (∥ a)", "relative_intensity": 28, "raman_active": true, "kinetic_energy": "O 84%, P 16%", "motion": "stretches P–O"}, {"frequency_cm-1": 978, "symmetry": "A1 (∥ c)", "relative_intensity": 2, "raman_active": true, "kinetic_energy": "O 71%, P 29%", "motion": "stretches P–O antisymmetrically"}, {"frequency_cm-1": 980, "symmetry": "B2 (∥ b)", "relative_intensity": 4, "raman_active": true, "kinetic_energy": "O 66%, P 34%", "motion": "stretches P–O antisymmetrically"}, {"frequency_cm-1": 994, "symmetry": "A2", "relative_intensity": null, "raman_active": true, "kinetic_energy": "O 66%, P 34%", "motion": "stretches P–O antisymmetrically"}, {"frequency_cm-1": 1047, "symmetry": "A1 (∥ c)", "relative_intensity": 6, "raman_active": true, "kinetic_energy": "O 61%, P 39%", "motion": "stretches P–O antisymmetrically"}, {"frequency_cm-1": 1053, "symmetry": "B2 (∥ b)", "relative_intensity": 100, "raman_active": true, "kinetic_energy": "O 61%, P 39%", "motion": "stretches P–O antisymmetrically"}, {"frequency_cm-1": 1061, "symmetry": "A1 (∥ c)", "relative_intensity": 91, "raman_active": true, "kinetic_energy": "O 59%, P 41%", "motion": "stretches P–O antisymmetrically"}, {"frequency_cm-1": 1064, "symmetry": "B2 (∥ b)", "relative_intensity": 2, "raman_active": true, "kinetic_energy": "O 60%, P 40%", "motion": "stretches P–O antisymmetrically"}, {"frequency_cm-1": 1064, "symmetry": "A2", "relative_intensity": null, "raman_active": true, "kinetic_energy": "O 58%, P 42%", "motion": "stretches P–O antisymmetrically"}, {"frequency_cm-1": 1067, "symmetry": "B1 (∥ a)", "relative_intensity": 0, "raman_active": true, "kinetic_energy": "O 58%, P 42%", "motion": "stretches P–O antisymmetrically"}, {"frequency_cm-1": 1096, "symmetry": "B1 (∥ a)", "relative_intensity": 0, "raman_active": true, "kinetic_energy": "O 60%, P 40%", "motion": "stretches P–O antisymmetrically"}, {"frequency_cm-1": 1135, "symmetry": "A2", "relative_intensity": null, "raman_active": true, "kinetic_energy": "O 60%, P 40%", "motion": "stretches P–O antisymmetrically"}]}, "ground_state": {"method": "r²SCAN+U", "program": "dft", "energy_above_hull_meV_per_atom": 28, "magnetic_order": "antiferromagnetic"}, "notes_on_the_results": {"notes": ["The second strongest line, at 1061 cm⁻¹, is 91% as strong as the strongest, so a small error could make them change places.", "The Born charges, as means over directions and each element's atoms, are 1.21 for K, 2.04 for Ni, 3.33 for P and −1.64 for O. A line's dipole needn't follow from the mean Born charges, since their principal values run from 1.57 to 2.54 for Ni, from 2.62 to 3.80 for P and from −2.85 to −0.97 for O.", "The remaining notes are on the crystal's structure and ground state.", "The crystal lies 28 meV per atom above another structure of this formula, one from OQMD in space group R-3."]}, "run_times": {"this_property": ["r²SCAN+U finite-difference Γ-point phonons with their ground state (28 atoms, 24 k-points, spin-polarised): 29 min on 16 vCPUs (Intel Xeon).", "r²SCAN+U single point with Berry-phase polarisation, 43 runs (28 atoms, 45 k-points, spin-polarised): 16 to 52 s each on 16 vCPUs, summing to 20 min.", "HSE06 single point (28 atoms, 12 k-points, spin-polarised): 2.2 min on 16 vCPUs (Intel Xeon).", "HSE06 DFPT permittivity and Born charges with their ground state (28 atoms, 12 k-points, further k-points of its own for the field's response, spin-polarised): 6.3 min on 32 vCPUs (Intel Xeon).", "Together these used 17 vCPU-hours."]}}